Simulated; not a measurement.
{"formula": "YAlO3", "space_group": "Pnma", "property": "point defect", "of": {"defect": "interstitial H"}, "method": {"name": "DD-RSH-CAM supercell at one k-point, with the atoms relaxed from where r²SCAN left them after a search in PBEsol, and corrected for its size, with r²SCAN's changes of energy in a larger supercell of 200 atoms", "program": "VASP 6.6.1, with our DFT code for the band gap and the permittivities, and pydefect 0.10.1 for the correction", "known_error": "Hydrogen's levels were 0.13 eV from measured ones on average in eight semiconductors, though in wide gaps it came out deep where a shallow state is also seen; those tests had no larger supercell and no relaxation in the hybrid."}, "notes": ["Charges from +1 to −1 were calculated, in a supercell of 80 atoms whose images lie 10.4 Å apart. There, at one mean-value k-point, away from Γ, VASP relaxed 19 defect structures with PBEsol, and then, with r²SCAN, the best at each charge that the defect held. A relaxation stops, often at its first step in the second functional, once it is predicted to gain under 4 meV more in the first or 8 meV in the second, and that gain is counted. One that runs out of steps may have up to 50 meV left. The size correction (after Kumagai and Oba) uses a static permittivity of 16.2 to 17.6 by axis.", "Only its likeliest places were calculated, so a lower one may have been missed. Only the nearest neighbours are listed, so longer bonds may be left out.", "In our tests on nine oxides of Zn, Cd or main-group metals, DD-RSH-CAM's gap was always wider than the measured one, by 0.7 eV on average. So this gap may be too wide, and levels may lie nearer one edge or both than is given.", "The remaining notes are on the crystal's structure and ground state.", "The gap in r²SCAN is typically 20 to 30% too narrow, by our tests."], "structure": {"cell": {"a": 5.326, "b": 7.378, "c": 5.18}, "sites": [["Y", "4c", 0.0528, 0.25, 0.4879], ["Al", "4a", 0, 0, 0], ["O", "4c", 0.4783, 0.25, 0.584], ["O", "8d", 0.2066, 0.5443, 0.7063]], "relaxed_in": "r²SCAN", "starting_structure": "a calculated one from the Materials Project"}, "values": {"host_band_gap_eV": 8.94, "stable_charges": [1, -1], "transition_levels": [{"charges": "+1/-1", "above_valence_band_eV": 5.71, "below_conduction_band_eV": 3.22}]}, "ground_state": {"method": "r²SCAN", "program": "our DFT code", "energy_above_hull_meV_per_atom": 0, "magnetic_order": "none"}, "notes_on_the_results": {"notes": ["VASP then relaxed the perfect cell and three of the defect's structures in DD-RSH-CAM, on the same lattice. The perfect cell's atoms moved by up to 0.02 Å, which gained 0.07 eV, and the defect's structures were given the same moves beforehand. The valence-band top is the perfect cell's highest level, moved by r²SCAN's step from its k-point to the true top. The gap of 8.94 eV is DD-RSH-CAM's by our DFT code on r²SCAN's structure, plus the 0.09 eV by which relaxing widened it at the cell's k-point. DD-RSH-CAM's share of exact exchange falls from 100% at short range to 26% at long range, which is the inverse of the crystal's electronic permittivity, and is half way between at 0.3 Å.", "With r²SCAN, VASP also relaxed the states that are stable or nearly so in a larger supercell, of 200 atoms whose images lie 13.8 Å apart, and corrected them likewise. That changed their energies by +0.02 eV at +1, −0.01 eV at 0 and −0.01 eV at −1. DD-RSH-CAM wasn't run in that cell, and its energies at those charges are given the same changes.", "As the Fermi level rises through the gap, the defect's charge goes from +1 to −1. (+1/−1) lies 5.71 eV above the valence-band top and 3.22 eV below the conduction-band bottom. It takes more than one electron at once (negative U), and there the charge 0 lies 0.93 eV higher.", "Counting from the valence-band top, the study from r²SCAN's energies, in HSE06's gap of 7.4 eV, has (+1/−1) at 4.64 eV. That puts (+1/−1) 2.72 eV below HSE06's conduction-band bottom.", "At a charge of +1, it has 1 O at 0.96 Å. At a charge of −1, it has 2 Y at 1.85 to 1.93 Å and 2 O at 1.93 to 2.11 Å.", "The defect's own relaxation in DD-RSH-CAM gained 0.04 eV at +1, 0.01 eV at 0 and 0.04 eV at −1.", "From H₂ gas at 1000 K and 1 bar, whatever else that would form, H⁺ costs −2.36 eV with the Fermi level at the valence-band top."]}, "run_times": {"this_property": ["Our DFT code, r²SCAN DFPT permittivity and Born charges with their ground state (20 atoms, 54 k-points, further k-points of its own for the field's response): 7 s on 16 vCPUs (AMD EPYC).", "Our DFT code, RPA@r²SCAN dielectric matrix at one q-point with its ground state (20 atoms, 4 k-points, 849 empty bands, 150 eV screening cutoff): 30 s on 16 vCPUs (Intel Xeon).", "Our DFT code, DD-RSH-CAM single point (20 atoms, 24 k-points): 16 s on 16 vCPUs (AMD EPYC).", "Our DFT code, DD-RSH-CAM's screened stand-in single point with band energies (20 atoms, 24 k-points, bands at 6 k-points): 65 s on 16 vCPUs (AMD EPYC).", "Our DFT code, r²SCAN single point (20 atoms, 54 k-points): 7 s on 4 vCPUs (Intel Xeon 6975P-C).", "Our DFT code, HSE06 single point with band energies (20 atoms, 24 k-points, bands at 6 k-points): 25 s on 16 vCPUs (Intel Xeon 6975P-C).", "Our DFT code, r²SCAN single point with band energies (20 atoms, 96 k-points, bands at 4 k-points): 18 s on 4 vCPUs (Intel Xeon Platinum 8488C).", "Our DFT code, r²SCAN DFPT Γ-point phonons, permittivity and Born charges with their ground state (20 atoms, 54 k-points, further k-points of its own for the field's response): 4 s on one H100 GPU.", "pydefect, finite-size charge corrections, 23 runs: 2 to 4 s each on 4 vCPUs, summing to 56 s.", "Its runs, timed or not, include those on the perfect crystal, and the semilocal search for the defect's structures."]}}